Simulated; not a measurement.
{"formula": "FeTiTe", "space_group": "F-43m", "property": "orbital make-up of the electronic states", "method": {"name": "r²SCAN, with Löwdin's projections of the states", "program": "our DFT code", "known_error": "In our tests on 61 crystals, our DFT code and VASP agreed within 0.05 eV on a centre and 1 point on a share nine times in ten, but another choice of orbitals often changes a share by 10 to 60% of itself, and typically moves a centre by 0.1 eV, or by 0.3 for an early metal's d and 0.7 for a metal's p."}, "notes": ["Our DFT code projects the states on free atoms' orbitals, made orthogonal by Löwdin's method, and our own script averages over energy, so counts and shares are approximate.", "A shell's centre is the mean energy of the middle 80% of its filled states, over all its element's atoms, and its marks are the means around their 10% and 90% points. Its count includes its share of the bonds, so a formally empty shell has one too.", "Energies are from the valence-band top, and states are counted down to −12 eV, or −17 for Ti 3d, Te 5s and Te 5p. A shell may have gaps between its marks, so its centre is a mean and needn't be a level. Weight in a distant band can pull a mark far out, and the centre too.", "The shares of the highest filled and the lowest empty state are means over any states that are degenerate with them. Those within 0.3 eV can differ, since a flatter band nearby can outweigh that state.", "The rest of the states lies in shells that aren't named, such as most elements' outer s, or in no orbital, as between the atoms. Most metals' empty p shells aren't projected on, so their neighbours' counts and shares take in part of that weight.", "These states are calculated without spin–orbit coupling, which would split Te 5p.", "The remaining notes are on the crystal's structure and ground state.", "The gap in r²SCAN is typically 20 to 30% too narrow, by our tests.", "r²SCAN puts the magnetic metals Cr, Fe and Co too low in energy beside many of their compounds, so this crystal's energy above the hull may be too high."], "values": {"filled_shells": {"Fe 3d": {"electrons_per_atom": 7.2, "centre_eV": -1.02, "lower_mark_eV": -3.0, "upper_mark_eV": -0.4}, "Ti 3d": {"electrons_per_atom": 3.0, "centre_eV": -1.47, "lower_mark_eV": -5.1, "upper_mark_eV": -0.4}, "Te 5s": {"electrons_per_atom": 1.6, "centre_eV": -12.7, "lower_mark_eV": -13.3, "upper_mark_eV": -11.0}, "Te 5p": {"electrons_per_atom": 4.3, "centre_eV": -4.79, "lower_mark_eV": -6.3, "upper_mark_eV": -2.8}}, "shares_within_0.3_eV_of_the_valence_band_top_percent": {"Fe 3d": 62, "Ti 3d": 20, "Te 5p": 7, "the rest": 10}, "shares_within_0.3_eV_of_the_conduction_band_bottom_percent": {"Ti 3d": 71, "Fe 3d": 21, "Te 5p": 4, "Te 5s": 1, "the rest": 3}, "shares_of_the_highest_filled_state_percent": {"Fe 3d": 68, "Ti 3d": 13, "Te 5p": 8, "the rest": 12}, "shares_of_the_lowest_empty_state_percent": {"Ti 3d": 97, "the rest": 3}}, "structure": {"cell": {"a": 5.844}, "sites": [["Fe", "4a", 0, 0, 0], ["Ti", "4c", 0.25, 0.25, 0.25], ["Te", "4d", 0.75, 0.75, 0.75]], "relaxed_in": "r²SCAN", "starting_structure": "a calculated one from the Materials Project"}, "ground_state": {"method": "r²SCAN", "program": "our DFT code", "energy_above_hull_meV_per_atom": 150, "magnetic_order": "none"}, "run_times": {"this_property": ["Our DFT code, r²SCAN single point with density of states (3 atoms, 8×8×8 k-mesh, 17×17×17 k-mesh for the density of states): 10 s on 4 vCPUs (AMD EPYC)."]}}